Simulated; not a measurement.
{"molecule": "PH(NMe2)", "what": "The cross section and rate for the ionisation of (dimethylamido)hydridophosphorus by electrons, with its polarisability, in the gas", "formula": "C2H7NP", "ligands": {"NMe2": "dimethylamido"}, "about": "Each species is calculated as one molecule in vacuum, in its lowest form found. Molecules are chosen to fill series, and some have never been made.", "series": ["The ions of MH(NMe2), in the gas", "The ions of PHX, in the gas", "The ions of PHₙ(NMe2), in the gas", "The ions of PH₂₋ₙ(NMe2)ₙ, in the gas"], "method": {"structure": "The lowest form found of the neutral, a doublet, from starts that the learned potential OrbMol-v2 proposed. It was relaxed in ωB97X-D3(BJ), in PySCF.", "cross_section": "The binary-encounter-Bethe (BEB) model of Kim and Rudd (Phys. Rev. A 50, 3954), a formula with no fitted constant, on the binding and kinetic energies of Hartree–Fock orbitals from PySCF 2.15.1. Those are in def2-TZVP. The level with the largest share (97%) of the orbital that ωB97X-D3(BJ)'s ion lacks is moved to ωB97M-V's vertical ionisation energy, as is any that lies above that, and the others keep Hartree–Fock's energies, which are often too deep. The rates depend strongly on those levels, so they're rougher than the peak. It's the total over all the ions that a collision gives, but leaves out excitation followed by autoionisation. Orbitals of like energies are listed together. Atoms beyond Ne have that basis uncontracted, and SBKJC core potentials, after Huo and Kim (Chem. Phys. Lett. 319, 576). Ionisation from those cores is left out.", "on_G₀W₀'s_levels": "The same sum, on ωB97X-D3(BJ)'s orbitals in that basis, with their binding energies from PySCF's G₀W₀ (density-fitted, by analytic continuation), and with no level moved. Each estimates a band of the photoelectron spectrum, without spin–orbit coupling, though beyond about 20 eV a real band often breaks up into satellites. Levels that DFT puts deeper than 40 eV only keep DFT's energies, and are marked so. A level's make-up is Löwdin's, in the free atoms' orbitals. Each spin has levels of its own, which only roughly stand for the ion's multiplets.", "dipole_and_polarisability": "ωB97M-V without its VV10 term, in PySCF, with all electrons in x2c-TZVPPall and diffuse functions. The polarisability is the electronic part alone, from the dipole in small static fields."}, "checks_against_measurements": ["On 13 measured peak cross sections of main-group molecules (etchants, CO2 and halides of Si, Ga, Ge and Sn), BEB on Hartree–Fock's levels is off by a mean of 1.54 Å² (20.6%), and it misses the limits that were set beforehand (20% in values, 50% in their differences, and 85% of those with the right sign). Its mean signed error is -9.8%, and its largest is 3.71 Å². Its differences between related molecules are 38% off, and 10 of the 11 that are clearly not zero have the right sign. On those 13, BEB on G₀W₀'s levels is off by 22.7%, and misses the limits too. On 7 more (alcohols, oxides of nitrogen and C2H2), which are too few to judge, the two are off by 12.5% and 20.6%, or 16.1% and 19.5% with a rough value for SiMe4.", "The rates, and the cross sections away from the peak, aren't checked.", "On 240 measured photoelectron bands up to 20 eV, of 50 small closed-shell molecules with no metal (matched in order), G₀W₀ is off by a mean of 0.24 eV (1.6%) and at most 1.0 eV, which passes the limit of 3% that was set beforehand. On 58 measured first bands of closed shells, many with heavy atoms, G₀W₀ is off by a mean of 0.15 eV (1.3%) and at most 0.5 eV, which passes the limit of 3% that was set beforehand. Radicals' aren't checked.", "On 16 measured polarisabilities (of hydrides, halides, three metallocenes and OsO4), ωB97M-V is off by a mean of 0.31 Å³ (3.6%), which passes the limit of 6% that was set beforehand, as do its trends. It had no case like this one, so this counts as unchecked."], "vertical_ionisation_energy_eV": {"ωB97M-V": 6.79, "PBE0-D3(BJ)": 6.92, "r²SCAN-D4": 6.9, "B2GP-PLYP-D3(BJ)": 6.75, "CCSD(T)": 6.73}, "Hartree–Fock_orbitals_[binding_eV,kinetic_eV,electrons]": [[7.8, 27.3, 1, "moved to the ionisation energy"], [9.9, 34.5, 1], [10.6, 19.4, 1], [11.2, 20.0, 1], [11.9, 31.4, 1], [14.0, 32.4, 2], [14.4, 33.6, 2], [15.1, 27.6, 2], [16.4, 25.9, 1], [16.9, 27.5, 2], [17.2, 30.3, 2], [17.6, 28.1, 1], [20.1, 27.1, 1], [21.0, 27.2, 1], [24.5, 30.8, 2], [26.3, 37.1, 2], [33.3, 46.0, 2], [306.3, 435.9, 4], [423.6, 601.8, 2]], "BEB_cross_section_Å²": {"8 eV": 0.225, "10 eV": 0.591, "12 eV": 1.18, "15 eV": 2.33, "20 eV": 4.73, "30 eV": 8.34, "50 eV": 11.2, "70 eV": 11.7, "100 eV": 11.2, "200 eV": 8.73, "500 eV": 5.03, "1000 eV": 3.03}, "its_peak": {"eV": 70, "Å²": 11.7}, "BEB_rate_coefficient_for_Maxwellian_electrons_m³_per_s": {"kT = 2 eV": {"value": 7.6e-16, "with_the_methods'_highest_and_lowest_ionisation_energies": [7.1e-16, 7.9e-16]}, "kT = 3 eV": {"value": 4e-15, "with_the_methods'_highest_and_lowest_ionisation_energies": [3.8e-15, 4.1e-15]}, "kT = 5 eV": {"value": 2e-14, "with_the_methods'_highest_and_lowest_ionisation_energies": [1.9e-14, 2e-14]}, "kT = 10 eV": {"value": 8.8e-14, "with_the_methods'_highest_and_lowest_ionisation_energies": [8.7e-14, 8.9e-14]}}, "on_G₀W₀'s_levels": {"G₀W₀_levels_[binding_eV,kinetic_eV,electrons,make-up]": [[7.0, 28.1, 1, "67% P 3p, 26% N 2p"], [9.6, 33.6, 1, "52% N 2p, 24% P 3p"], [10.3, 20.3, 1, "55% P 3p, 21% P 3s"], [10.6, 21.8, 1, "53% P 3p"], [10.8, 30.6, 1, "37% N 2p, 34% P 3p"], [13.3, 32.9, 2, "30% H 1s, 26% C 2p"], [13.8, 33.9, 2, "53% C 2p, 32% H 1s"], [14.4, 28.3, 2, "59% C 2p, 38% H 1s"], [15.6, 27.2, 2, "41% C 2p, 26% H 1s"], [16.1, 27.4, 2, "48% C 2p, 24% H 1s"], [16.1, 31.6, 2, "40% C 2p, 26% N 2p"], [18.5, 29.0, 1, "29% H 1s, 22% C 2p"], [19.0, 29.3, 1, "30% H 1s, 23% P 3s"], [21.7, 31.2, 1, "22% H 1s, 22% N 2p"], [21.8, 29.5, 1, "23% N 2p, 22% P 3s"], [23.5, 38.3, 2, "47% C 2s, 30% H 1s"], [28.5, 46.7, 2, "46% N 2s, 22% C 2s"], [280.4, 435.5, 4, "99% C 1s", "DFT's"], [392.7, 601.4, 2, "100% N 1s", "DFT's"]], "BEB_cross_section_Å²": {"8 eV": 0.172, "10 eV": 0.538, "12 eV": 1.27, "15 eV": 2.6, "20 eV": 5.37, "30 eV": 9.33, "50 eV": 12.3, "70 eV": 12.8, "100 eV": 12.2, "200 eV": 9.41, "500 eV": 5.41, "1000 eV": 3.25}, "its_peak": {"eV": 68, "Å²": 12.8}, "BEB_rate_coefficient_for_Maxwellian_electrons_m³_per_s": {"kT = 2 eV": 7.5e-16, "kT = 3 eV": 4.2e-15, "kT = 5 eV": 2.2e-14, "kT = 10 eV": 9.8e-14}, "agreement": "Its first level, at 6.99 eV, is 3% above ωB97M-V's vertical ionisation energy. Its peak is 9% above that on Hartree–Fock's levels, and its rate at kT = 3 eV is 5% above theirs."}, "in_ωB97M-V": {"dipole_moment_D": 2.24, "mean_polarisability_Å³": 10.1}, "atoms_in_ωB97X-D3(BJ)_Å": "P 0.000 0.000 0.000; H -0.433 1.053 -0.847; C 2.557 -0.842 0.159; N 1.615 0.049 -0.490; C 2.224 1.083 -1.298; H 3.216 -0.294 0.846; H 2.020 -1.602 0.729; H 3.182 -1.346 -0.586; H 1.459 1.636 -1.841; H 2.914 0.638 -2.024; H 2.794 1.790 -0.679", "run_times": ["ωB97X-D3(BJ) relaxations of a neutral species, with its vibrations, and its single points in four functionals and with spin–orbit coupling, and its ions at that structure, its Hartree–Fock orbitals and its dipole in small fields, in PySCF (11 atoms): 547 s on 4 vCPUs (AMD EPYC).", "ωB97X-D3(BJ) single points of a neutral and its cation, with the neutral's Hartree–Fock orbitals and G0W0 levels, in PySCF (11 atoms): 59 s on 4 vCPUs (AMD EPYC)."]}